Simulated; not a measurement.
{"series": "Responses to fields and strains: AlN with 8 X on cation sites, in a cell of 48 formula units, as a film at -2% strain", "what_changes": "the element X", "about": "These values are gathered from the members' own records, and the series may have further members that aren't given here. A pair of members is compared in the methods that have both. The methods disagree on it if two put it in opposite orders, each by more than any stated margin, and it's otherwise too close to tell if one is within that margin. Signs are counted likewise. A percentage is null where the mean size is within the margin. Agreement between methods doesn't show that they're right.", "quantities": [{"quantity": "the wurtzite phase's static permittivity along c", "methods_and_checks": ["DFT, for one domain at 0 K, from structures that the learned potential PET-MAD proposed. Each functional has its own relaxations. Against measurements, the static permittivity of stress-free cells in r²SCAN+rVV10 had errors of −35 to +15% (9 values) in AlN and its alloys."], "members": [{"member": "Sc", "r²SCAN+rVV10": 10.17, "r²SCAN": 10.21, "PBEsol": 10.81, "LDA": 10.58}, {"member": "B", "note": "Its own record lists a doubt. The wurtzite phase's ions don't respond linearly to strains of ±0.5% in r²SCAN+rVV10, so its linear values may hold only for much smaller ones.", "r²SCAN+rVV10": 12.05, "r²SCAN": 12.15, "PBEsol": 10.61, "LDA": 10.13}, {"member": "Y", "r²SCAN+rVV10": 10.79, "r²SCAN": 10.84, "PBEsol": 11.44, "LDA": 11.18}, {"member": "Gd", "r²SCAN+rVV10": 10.95, "r²SCAN": 11.01, "PBEsol": 11.6, "LDA": 11.36}, {"member": "La", "r²SCAN+rVV10": 12.98, "r²SCAN": 13.07, "PBEsol": 13.84, "LDA": 13.57}, {"member": "Lu", "r²SCAN+rVV10": 10.05, "r²SCAN": 10.09, "PBEsol": 10.67, "LDA": 10.41}, {"member": "In", "r²SCAN+rVV10": 9.42, "r²SCAN": 9.47, "PBEsol": 10.03, "LDA": 9.73}], "agreement": {"margin": 0.05, "all methods": {"on_each_member's_sign": {"agree": 7, "disagree": 0}, "on_each_pair's_order": {"agree": 17, "disagree": 4}}, "r²SCAN against r²SCAN+rVV10": {"on_each_member's_sign": {"agree": 7, "disagree": 0}, "on_each_pair's_order": {"agree": 21, "disagree": 0}, "mean_difference": 0.0614, "mean_absolute_difference_as_percent_of_the_mean_size": 0.6, "mean_absolute_difference_in_changes_between_members_as_percent_of_their_mean_size": 1.9}, "PBEsol against r²SCAN+rVV10": {"on_each_member's_sign": {"agree": 7, "disagree": 0}, "on_each_pair's_order": {"agree": 17, "disagree": 4}, "mean_difference": 0.37, "mean_absolute_difference_as_percent_of_the_mean_size": 7.2, "mean_absolute_difference_in_changes_between_members_as_percent_of_their_mean_size": 45.3}, "LDA against r²SCAN+rVV10": {"on_each_member's_sign": {"agree": 7, "disagree": 0}, "on_each_pair's_order": {"agree": 17, "disagree": 4}, "mean_difference": 0.0786, "mean_absolute_difference_as_percent_of_the_mean_size": 5.7, "mean_absolute_difference_in_changes_between_members_as_percent_of_their_mean_size": 50.3}}}, {"quantity": "the wurtzite phase's e33, in C/m²", "methods_and_checks": ["DFT, for one domain at 0 K, from structures that the learned potential PET-MAD proposed. Each functional has its own relaxations. Against measurements, the constants e of stress-free cells in r²SCAN+rVV10 had errors of −13 to +24% (14 values) in AlN and its alloys."], "members": [{"member": "Sc", "r²SCAN+rVV10": 1.46, "r²SCAN": 1.41, "PBEsol": 1.51, "LDA": 1.59}, {"member": "B", "note": "Its own record lists a doubt. The wurtzite phase's ions don't respond linearly to strains of ±0.5% in r²SCAN+rVV10, so its linear values may hold only for much smaller ones.", "r²SCAN+rVV10": -0.86, "r²SCAN": -0.6, "PBEsol": 0.62, "LDA": 0.8}, {"member": "Y", "r²SCAN+rVV10": 1.37, "r²SCAN": 1.33, "PBEsol": 1.44, "LDA": 1.51}, {"member": "Gd", "r²SCAN+rVV10": 1.19, "r²SCAN": 1.14, "PBEsol": 1.27, "LDA": 1.32}, {"member": "La", "r²SCAN+rVV10": 0.88, "r²SCAN": 0.82, "PBEsol": 1.02, "LDA": 1.08}, {"member": "Lu", "r²SCAN+rVV10": 1.36, "r²SCAN": 1.31, "PBEsol": 1.41, "LDA": 1.47}, {"member": "In", "r²SCAN+rVV10": 1.05, "r²SCAN": 1.01, "PBEsol": 1.08, "LDA": 1.13}], "agreement": {"margin": 0.015, "all methods": {"on_each_member's_sign": {"agree": 6, "disagree": 1}, "on_each_pair's_order": {"agree": 20, "disagree": 0, "too_close_to_tell": 1}}, "r²SCAN against r²SCAN+rVV10": {"on_each_member's_sign": {"agree": 7, "disagree": 0}, "on_each_pair's_order": {"agree": 20, "disagree": 0, "too_close_to_tell": 1}, "mean_difference": -0.00429, "mean_absolute_difference_as_percent_of_the_mean_size": 6.7, "mean_absolute_difference_in_changes_between_members_as_percent_of_their_mean_size": 12.0}, "PBEsol against r²SCAN+rVV10": {"on_each_member's_sign": {"agree": 6, "disagree": 1}, "on_each_pair's_order": {"agree": 20, "disagree": 0, "too_close_to_tell": 1}, "mean_difference": 0.271, "mean_absolute_difference_as_percent_of_the_mean_size": 23.3, "mean_absolute_difference_in_changes_between_members_as_percent_of_their_mean_size": 55.3}, "LDA against r²SCAN+rVV10": {"on_each_member's_sign": {"agree": 6, "disagree": 1}, "on_each_pair's_order": {"agree": 20, "disagree": 0, "too_close_to_tell": 1}, "mean_difference": 0.35, "mean_absolute_difference_as_percent_of_the_mean_size": 30.0, "mean_absolute_difference_in_changes_between_members_as_percent_of_their_mean_size": 59.8}}}, {"quantity": "the wurtzite phase's d33 with its plane clamped, in pm/V", "methods_and_checks": ["DFT, for one domain at 0 K, from structures that the learned potential PET-MAD proposed. Each functional has its own relaxations. Against measurements, the constants d of stress-free cells in r²SCAN+rVV10 had errors of −22 to +28% (9 values) in AlN and its alloys."], "members": [{"member": "Sc", "r²SCAN+rVV10": 4.26, "r²SCAN": 4.11, "PBEsol": 4.77, "LDA": 4.84}, {"member": "B", "note": "Its own record lists a doubt. The wurtzite phase's ions don't respond linearly to strains of ±0.5% in r²SCAN+rVV10, so its linear values may hold only for much smaller ones.", "r²SCAN+rVV10": -2.59, "r²SCAN": -1.61, "PBEsol": 1.5, "LDA": 1.83}, {"member": "Y", "r²SCAN+rVV10": 4.15, "r²SCAN": 4.03, "PBEsol": 4.72, "LDA": 4.73}, {"member": "Gd", "r²SCAN+rVV10": 3.52, "r²SCAN": 3.4, "PBEsol": 4.05, "LDA": 4.04}, {"member": "La", "r²SCAN+rVV10": 2.61, "r²SCAN": 2.45, "PBEsol": 3.25, "LDA": 3.28}, {"member": "Lu", "r²SCAN+rVV10": 4.02, "r²SCAN": 3.89, "PBEsol": 4.48, "LDA": 4.48}, {"member": "In", "r²SCAN+rVV10": 2.56, "r²SCAN": 2.47, "PBEsol": 2.78, "LDA": 2.78}], "agreement": {"margin": 0.05, "all methods": {"on_each_member's_sign": {"agree": 6, "disagree": 1}, "on_each_pair's_order": {"agree": 19, "disagree": 0, "too_close_to_tell": 2}}, "r²SCAN against r²SCAN+rVV10": {"on_each_member's_sign": {"agree": 7, "disagree": 0}, "on_each_pair's_order": {"agree": 20, "disagree": 0, "too_close_to_tell": 1}, "mean_difference": 0.03, "mean_absolute_difference_as_percent_of_the_mean_size": 7.4, "mean_absolute_difference_in_changes_between_members_as_percent_of_their_mean_size": 14.1}, "PBEsol against r²SCAN+rVV10": {"on_each_member's_sign": {"agree": 6, "disagree": 1}, "on_each_pair's_order": {"agree": 19, "disagree": 0, "too_close_to_tell": 2}, "mean_difference": 1.0, "mean_absolute_difference_as_percent_of_the_mean_size": 29.6, "mean_absolute_difference_in_changes_between_members_as_percent_of_their_mean_size": 47.9}, "LDA against r²SCAN+rVV10": {"on_each_member's_sign": {"agree": 6, "disagree": 1}, "on_each_pair's_order": {"agree": 20, "disagree": 0, "too_close_to_tell": 1}, "mean_difference": 1.06, "mean_absolute_difference_as_percent_of_the_mean_size": 31.4, "mean_absolute_difference_in_changes_between_members_as_percent_of_their_mean_size": 52.0}}}, {"quantity": "the wurtzite phase's thickness coupling kt², in %", "methods_and_checks": ["DFT, for one domain at 0 K, from structures that the learned potential PET-MAD proposed. Each functional has its own relaxations. Against measurements, the coupling of stress-free cells in r²SCAN+rVV10 had errors of −4 to +94% (7 values) in AlN and its alloys."], "members": [{"member": "Sc", "r²SCAN+rVV10": 6.5, "r²SCAN": 6.0, "PBEsol": 7.0, "LDA": 7.6}, {"member": "B", "note": "Its own record lists a doubt. The wurtzite phase's ions don't respond linearly to strains of ±0.5% in r²SCAN+rVV10, so its linear values may hold only for much smaller ones.", "r²SCAN+rVV10": 2.0, "r²SCAN": 0.9, "PBEsol": 1.0, "LDA": 1.6}, {"member": "Y", "r²SCAN+rVV10": 5.6, "r²SCAN": 5.3, "PBEsol": 6.3, "LDA": 6.7}, {"member": "Gd", "r²SCAN+rVV10": 4.1, "r²SCAN": 3.8, "PBEsol": 4.8, "LDA": 5.0}, {"member": "La", "r²SCAN+rVV10": 2.0, "r²SCAN": 1.7, "PBEsol": 2.6, "LDA": 2.9}, {"member": "Lu", "r²SCAN+rVV10": 5.8, "r²SCAN": 5.4, "PBEsol": 6.2, "LDA": 6.7}, {"member": "In", "r²SCAN+rVV10": 3.1, "r²SCAN": 2.9, "PBEsol": 3.3, "LDA": 3.5}], "agreement": {"margin": 0.15, "all methods": {"on_each_member's_sign": {"agree": 7, "disagree": 0}, "on_each_pair's_order": {"agree": 19, "disagree": 0, "too_close_to_tell": 2}}, "r²SCAN against r²SCAN+rVV10": {"on_each_member's_sign": {"agree": 7, "disagree": 0}, "on_each_pair's_order": {"agree": 19, "disagree": 0, "too_close_to_tell": 2}, "mean_difference": -0.443, "mean_absolute_difference_as_percent_of_the_mean_size": 10.7, "mean_absolute_difference_in_changes_between_members_as_percent_of_their_mean_size": 13.6}, "PBEsol against r²SCAN+rVV10": {"on_each_member's_sign": {"agree": 7, "disagree": 0}, "on_each_pair's_order": {"agree": 19, "disagree": 0, "too_close_to_tell": 2}, "mean_difference": 0.3, "mean_absolute_difference_as_percent_of_the_mean_size": 14.1, "mean_absolute_difference_in_changes_between_members_as_percent_of_their_mean_size": 26.7}, "LDA against r²SCAN+rVV10": {"on_each_member's_sign": {"agree": 7, "disagree": 0}, "on_each_pair's_order": {"agree": 19, "disagree": 0, "too_close_to_tell": 2}, "mean_difference": 0.7, "mean_absolute_difference_as_percent_of_the_mean_size": 19.6, "mean_absolute_difference_in_changes_between_members_as_percent_of_their_mean_size": 25.0}}}, {"quantity": "the wurtzite phase's C33, in GPa", "methods_and_checks": ["DFT, for one domain at 0 K, from structures that the learned potential PET-MAD proposed. Each functional has its own relaxations. Against measurements, the stiffness of stress-free cells in r²SCAN+rVV10 had errors of −16 to +14% (19 values) in AlN and its alloys."], "members": [{"member": "Sc", "r²SCAN+rVV10": 342.0, "r²SCAN": 342.0, "PBEsol": 317.0, "LDA": 329.0}, {"member": "B", "note": "Its own record lists a doubt. The wurtzite phase's ions don't respond linearly to strains of ±0.5% in r²SCAN+rVV10, so its linear values may hold only for much smaller ones.", "r²SCAN+rVV10": 333.0, "r²SCAN": 371.0, "PBEsol": 410.0, "LDA": 440.0}, {"member": "Y", "r²SCAN+rVV10": 330.0, "r²SCAN": 329.0, "PBEsol": 305.0, "LDA": 319.0}, {"member": "Gd", "r²SCAN+rVV10": 337.0, "r²SCAN": 336.0, "PBEsol": 313.0, "LDA": 328.0}, {"member": "La", "r²SCAN+rVV10": 339.0, "r²SCAN": 336.0, "PBEsol": 314.0, "LDA": 331.0}, {"member": "Lu", "r²SCAN+rVV10": 338.0, "r²SCAN": 337.0, "PBEsol": 314.0, "LDA": 328.0}, {"member": "In", "r²SCAN+rVV10": 412.0, "r²SCAN": 409.0, "PBEsol": 387.0, "LDA": 407.0}], "agreement": {"margin": 1.5, "all methods": {"on_each_member's_sign": {"agree": 7, "disagree": 0}, "on_each_pair's_order": {"agree": 10, "disagree": 6, "too_close_to_tell": 5}}, "r²SCAN against r²SCAN+rVV10": {"on_each_member's_sign": {"agree": 7, "disagree": 0}, "on_each_pair's_order": {"agree": 14, "disagree": 4, "too_close_to_tell": 3}, "mean_difference": 4.14, "mean_absolute_difference_as_percent_of_the_mean_size": 1.9, "mean_absolute_difference_in_changes_between_members_as_percent_of_their_mean_size": 48.5}, "PBEsol against r²SCAN+rVV10": {"on_each_member's_sign": {"agree": 7, "disagree": 0}, "on_each_pair's_order": {"agree": 13, "disagree": 5, "too_close_to_tell": 3}, "mean_difference": -10.1, "mean_absolute_difference_as_percent_of_the_mean_size": 9.3, "mean_absolute_difference_in_changes_between_members_as_percent_of_their_mean_size": 116.2}, "LDA against r²SCAN+rVV10": {"on_each_member's_sign": {"agree": 7, "disagree": 0}, "on_each_pair's_order": {"agree": 11, "disagree": 6, "too_close_to_tell": 4}, "mean_difference": 7.29, "mean_absolute_difference_as_percent_of_the_mean_size": 6.7, "mean_absolute_difference_in_changes_between_members_as_percent_of_their_mean_size": 140.6}}}]}